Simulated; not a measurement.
{"formula": "BaLaNi10", "space_group": "Pmmm", "property": "orbital make-up of the electronic states", "method": {"name": "r²SCAN, with Löwdin's projections of the states", "program": "our DFT code", "known_error": "In our tests on 61 crystals, our DFT code and VASP agreed within 0.05 eV on a centre and 1 point on a share nine times in ten, but another choice of orbitals often changes a share by 10 to 60% of itself, and typically moves a centre by 0.1 eV, or by 0.3 for an early metal's d and 0.7 for a metal's p."}, "notes": ["Our DFT code projects the states on free atoms' orbitals, made orthogonal by Löwdin's method, and our own script averages over energy, so counts and shares are approximate.", "A shell's centre is the mean energy of the middle 80% of its filled states, over all its element's atoms, and its marks are the means around their 10% and 90% points. Its count includes its share of the bonds, so a formally empty shell has one too.", "Energies are from the Fermi level, and states are counted down to −12 eV, or −17 for Ba 5p and La 5d. A shell may have gaps between its marks, so its centre is a mean and needn't be a level. Weight in a distant band can pull a mark far out, and the centre too.", "Densities of states are of both spins, and are converged to about 5%, except beside narrow peaks and in dips. Those at the Fermi level are averaged over about 0.1 eV, so beside a steep edge they take in its tail.", "The rest of the states lies in shells that aren't named, such as most elements' outer s, or in no orbital, as between the atoms. Most metals' empty p shells aren't projected on, so their neighbours' counts and shares take in part of that weight.", "The empty d shell of Ba is projected on for the shares, and not for the counts.", "The d shells of Ba and La are wide enough to take in part of the neighbours' states, so their weight in the filled states and at the Fermi level can be too high.", "The f shell of La is empty in the free atom, so its count is mixed in from other states, and its weight in the filled states and at the Fermi level depends much on the projection.", "These states are calculated without spin–orbit coupling, which would split Ba 5p.", "The remaining notes are on the crystal's structure and ground state.", "r²SCAN can give a metal moments that are too large, or that the real one lacks, and can choose the wrong order."], "structure": {"cell": {"a": 3.915, "b": 5.047, "c": 8.752}, "sites": [["Ba", "1a", 0, 0, 0], ["La", "1g", 0, 0.5, 0.5], ["Ni", "1d", 0.5, 0, 0.5], ["Ni", "1f", 0.5, 0.5, 0], ["Ni", "2q", 0, 0, 0.3394], ["Ni", "2r", 0, 0.5, 0.1743], ["Ni", "4v", 0.5, 0.2545, 0.2581]], "relaxed_in": "r²SCAN", "starting_structure": "a calculated one from the Alexandria database"}, "values": {"filled_shells": {"Ba 5p": {"electrons_per_atom": 5.9, "centre_eV": -12.79, "lower_mark_eV": -13.0, "upper_mark_eV": -10.6}, "La 5d": {"electrons_per_atom": 2.5, "centre_eV": -2.93, "lower_mark_eV": -5.0, "upper_mark_eV": -0.9}, "La 4f": {"electrons_per_atom": 0.3, "centre_eV": -1.82, "lower_mark_eV": -3.4, "upper_mark_eV": -0.4}, "Ni 3d": {"electrons_per_atom": 8.9, "centre_eV": -1.81, "lower_mark_eV": -3.3, "upper_mark_eV": -0.6}}, "states_at_the_fermi_level_per_eV_per_atom": 0.71, "mean_states_per_eV_per_atom_in_ranges_from_the_fermi_level": {"−1.5 to 0 eV": 2.27, "−0.3 to 0 eV": 0.94, "0 to 0.3 eV": 0.66, "0 to 1.5 eV": 0.54}, "shares_at_the_fermi_level_percent": {"Ni 3d": 81, "La 5d": 2, "Ba 5d": 2, "La 4f": 1, "the rest": 14}, "states_at_the_fermi_level_per_eV_per_atom_of_its_element": {"Ba 5d": 0.18, "La 5d": 0.21, "La 4f": 0.043, "Ni 3d": 0.69}}, "ground_state": {"method": "r²SCAN", "program": "our DFT code", "energy_above_hull_meV_per_atom": 65, "magnetic_order": "ferromagnetic"}, "notes_on_the_results": {"notes": ["Within 1.5 eV of the Fermi level the density of states, per eV and atom and averaged over about 0.1 eV, is highest (3.26) at −1.25 eV. Within 1.5 eV of the Fermi level it is lowest (0.34) at +0.95 eV."]}, "run_times": {"this_property": ["Our DFT code, r²SCAN single point with density of states, 2 runs (12 atoms, 252 k-points, 1,768-point k-mesh for the density of states, spin-polarised): 91 to 93 s each on 16 vCPUs.", "Of these, the runs added for the analysis of the shells (methods run: r²SCAN) used 24 vCPU-minutes.", "Of these, the runs added for the analysis of the Fermi level (methods run: r²SCAN) used 25 vCPU-minutes.", "A calculation may also rest on runs that weren't added for it."]}}